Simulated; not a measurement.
{"property": "binding energies and charge levels of a defect pair", "host": "θ-Al₂O₃", "formula": "Al2O3", "space_group": "C2/m", "defect": "Hf on a site of Al next to a vacancy of O", "symbol": "Hf_Al–v_O", "method": "The defects' values and the gaps are calculated by DFT, and not measured. The main ones are the hybrid HSE06's, with PBE0's and r²SCAN's beside them where those were obtained. The program is the DFT code, a plane-wave PAW code, at 420 eV, with one mean-value k-point in each supercell. In every functional the cell is held at r²SCAN's lattice, and the host's sites and the distances between them are r²SCAN's. At each charge r²SCAN relaxed many starts in the small cell (sites, bonds made or broken, spins and random moves), and the best of those in the main cell. HSE06 then relaxed the best few at the charges that might be stable, with further starts where a carrier might settle on one atom. PBE0, whose gap is wider, relaxed HSE06's lowest states again. Charged cells have Kumagai and Oba's correction (Phys. Rev. B 89, 195205), by our own code, with the static permittivity. Band edges are the perfect crystal's in the same functional, a hybrid's from a coarse mesh plus r²SCAN's change to a fine one, and they aren't shifted to the measured gap. A state of the pair counts only if its parts' own sites are within 1.33 times the shortest distance between such sites, or a guest that has left its site is itself that near. A charge that had seemed stable with them further apart had a second search, for nearest pairs alone. Some of the pair's states weren't run in PBE0 or the large cell. A hybrid's band edges have the atoms where its own relaxed perfect supercell has them. As a check of the size, r²SCAN's lowest structures were relaxed again in the large cell. There is no spin–orbit coupling, dispersion term or vibrational energy. Each run's spin is collinear and fixed. Open shells with no net spin were tried only on dangling bonds in a covalent crystal, or where some moments had turned over by themselves. Holes on separate anions were mostly tried only with parallel spins, so their net spin is undecided.", "known_error": "Against 60 measured levels of pairs, most of them in Si and none a deep one in an oxide, this method's HSE06 missed by 0.09 eV on average and by at most 0.42, so close levels or spins may be in the wrong order, and 14 of the 60 came out metastable or at or beyond a band's edge. Against 18 measured binding energies HSE06 missed by 0.21 eV on average and by at most 0.74, nearly always binding too strongly. Other functionals' values weren't checked against measurements. Levels in wide-gap oxides and nitrides are probably less sure, since they move with the share of exact exchange. The large cell moved about 95% of r²SCAN's levels and bindings by 0.09 eV or less, though it tends to move a layered host's further. Searching 61 defects again, with three times the random moves, found a lower state in HSE06 for 5 of them, by 0.2 to 0.5 eV, and at 7 of 183 stable charges.", "definitions": "The two parts are nearest neighbours of their kinds of site, and an interstitial lies beside its partner or on an atom beside it. A binding energy is the separate parts' energy less the pair's, so it's positive where they attract. At a fixed charge the parts share it in the cheapest way that their counted states allow, which may leave a hole (h⁺) or an electron (e⁻) to the crystal. At a given Fermi level each has its own stable charge, and electrons come and go at that level. A neutral defect is the lowest of its neutral state and its charged ones with their carriers given to the crystal, at the band's edge or self-trapped. Each charge has the lowest sites, shape and spin that were found for it, so a level may join states on unlike sites. Levels are thermodynamic. Stable charges, structures and unlabelled values are HSE06's. A level at or just beyond an edge is of a localised state, and may lie inside the real gap, above all where HSE06's is too narrow. Another functional's values are for the same charges, from its own valence band, and may lie outside its own gap. They're left out where no such state was obtained in it, or its lowest isn't counted. A state isn't counted if a carrier has over 30% of its weight spread on the far half of the atoms, so shallow, hydrogen-like levels are missing, and such a donor or acceptor shows as charged across the gap. Nor is one in which the host breaks down at an extreme charge, by joining its anions with more holes than the parts bring or by further atoms leaving their sites, though most that have a milder charge's shape do count, as do most pairs with v_O at +2. Such states weren't searched in full. Where a note says that a state is so much lower as another defect, with its parts further apart or in a distorted cell, that is before any charge correction. A state's energy is its cell's less the perfect cell's, with its electrons exchanged at the valence band's top and no reservoir for its atoms. Its nearest atoms are in Å from its middle. An atom's moment is the spin in its share of the cell, which can be a neighbour's dangling bond's. A small v is a vacancy.", "notes_with_values_in_HSE06_unless_they_name_another_method": ["Some of these results are doubtful; see the notes after them."], "band_gap_eV": {"HSE06": 6.58, "PBE0": 7.32, "r2SCAN": 5.55}, "binding_energies": {"at_fixed_charge": [{"reaction": "Hf_Al(+1) + v_O(+2) → Hf_Al–v_O(+3)", "binding_eV": {"HSE06": -1.27, "r2SCAN": -1.25}}, {"reaction": "Hf_Al(+1) + v_O(0) → Hf_Al–v_O(+1)", "binding_eV": {"HSE06": 0.0, "PBE0": 0.01, "r2SCAN": 0.03, "r2SCAN_in_the_large_cell": 0.02}}, {"reaction": "Hf_Al(0) + v_O(0) → Hf_Al–v_O(0)", "binding_eV": {"HSE06": 1.15, "PBE0": 1.16, "r2SCAN": 1.18, "r2SCAN_in_the_large_cell": 1.17}}, {"reaction": "Hf_Al(-1) + v_O(0) → Hf_Al–v_O(-1)", "binding_eV": {"HSE06": 1.32, "PBE0": 1.32, "r2SCAN": 1.32, "r2SCAN_in_the_large_cell": 1.31}}], "by_fermi_level_in_HSE06": [{"fermi_level": "the valence band's top", "reaction": "Hf_Al(+1) + v_O(+2) → Hf_Al–v_O(+3)", "binding_eV": {"HSE06": -1.27}}, {"fermi_level": "mid-gap", "reaction": "Hf_Al(+1) + v_O(+2) + 2 e⁻ → Hf_Al–v_O(+1)", "binding_eV": {"HSE06": -0.04}}, {"fermi_level": "the conduction band's bottom", "reaction": "Hf_Al(-1) + v_O(-1) → Hf_Al–v_O(-1) + e⁻", "binding_eV": {"HSE06": 1.26}}], "between_neutral_defects_in_HSE06": {"binding_eV": {"HSE06": 1.15}, "with_their_carriers_in_the_crystal": []}}, "stable_charges_in_HSE06": [3, 1, 0, -1], "charge_transition_levels": [{"transition": "(+3/+1)", "above_valence_band_eV": {"HSE06": 2.67, "r2SCAN": 1.78}, "below_conduction_band_in_HSE06_eV": 3.9}, {"transition": "(+1/0)", "above_valence_band_eV": {"HSE06": 4.51, "PBE0": 4.91, "r2SCAN": 3.62, "r2SCAN_in_the_large_cell": 3.62}, "below_conduction_band_in_HSE06_eV": 2.06}, {"transition": "(0/-1)", "above_valence_band_eV": {"HSE06": 5.66, "PBE0": 6.05, "r2SCAN": 4.89, "r2SCAN_in_the_large_cell": 4.9}, "below_conduction_band_in_HSE06_eV": 0.92}], "levels_of_metastable_charges_between": [{"transition": "(+3/+2)", "above_valence_band_eV": {"HSE06": 2.94, "r2SCAN": 2.02}, "below_conduction_band_in_HSE06_eV": 3.64}, {"transition": "(+2/+1)", "above_valence_band_eV": {"HSE06": 2.41, "r2SCAN": 1.54}, "below_conduction_band_in_HSE06_eV": 4.17}], "levels_at_or_just_beyond_an_edge_in_HSE06": [{"transition": "(-1/-3)", "above_valence_band_eV": {"HSE06": 6.72, "PBE0": 7.12, "r2SCAN": 5.89, "r2SCAN_in_the_large_cell": 5.88}, "below_conduction_band_in_HSE06_eV": -0.15, "below_conduction_band_in_PBE0_eV": 0.21}], "parts_alone": {"Hf_Al": {"stable_charges_in_HSE06": [1, 0, -1], "charge_transition_levels": [{"transition": "(+1/0)", "above_valence_band_eV": {"HSE06": 5.66, "PBE0": 6.06, "r2SCAN": 4.76, "r2SCAN_in_the_large_cell": 4.77}, "below_conduction_band_in_HSE06_eV": 0.91}, {"transition": "(0/-1)", "above_valence_band_eV": {"HSE06": 5.82, "PBE0": 6.22, "r2SCAN": 5.04, "r2SCAN_in_the_large_cell": 5.04}, "below_conduction_band_in_HSE06_eV": 0.75}]}, "v_O": {"stable_charges_in_HSE06": [2, 0, -1], "charge_transition_levels": [{"transition": "(+2/0)", "above_valence_band_eV": {"HSE06": 3.31, "PBE0": 3.7, "r2SCAN": 2.42, "r2SCAN_in_the_large_cell": 2.42}, "below_conduction_band_in_HSE06_eV": 3.26}, {"transition": "(0/-1)", "above_valence_band_eV": {"HSE06": 6.52, "PBE0": 6.91, "r2SCAN": 5.64, "r2SCAN_in_the_large_cell": 5.63}, "below_conduction_band_in_HSE06_eV": 0.06}], "levels_of_metastable_charges_between": [{"transition": "(+2/+1)", "above_valence_band_eV": {"HSE06": 3.63, "PBE0": 4.01, "r2SCAN": 2.63, "r2SCAN_in_the_large_cell": 2.62}, "below_conduction_band_in_HSE06_eV": 2.94}, {"transition": "(+1/0)", "above_valence_band_eV": {"HSE06": 2.99, "PBE0": 3.38, "r2SCAN": 2.21, "r2SCAN_in_the_large_cell": 2.21}, "below_conduction_band_in_HSE06_eV": 3.58}]}}, "states": [{"method": "HSE06", "charge": 3, "stable_for_fermi_levels_eV": [0.0, 2.67], "net_spin_μB": 0, "structure": "One Al lies between the sites, with 4 O at 1.73 to 1.93 Å. One Hf lies on a 6-fold site of Al, with 5 O at 1.91 to 2.12 Å. A 4-fold site of Al is empty, 1.09 Å from the Al and 3.40 Å from the Hf. A 4-fold site of O is empty, 2.87 Å from the Al and 2.21 Å from the Hf. The two empty sites are 1.80 Å apart. Those two atoms are 4.42 Å apart.", "energy_eV": {"HSE06": -14621.525}, "of_which_Kumagai_Oba_correction_eV": 2.076, "nearest_atoms": ["Al -1.85 0.00 0.88", "Hf 2.43 0.01 -0.21", "O -0.58 0.00 2.05", "O -1.88 1.46 -0.04", "O -1.89 -1.46 -0.04", "O 4.32 0.01 0.08", "O -3.78 0.00 0.84", "O 1.82 1.57 0.85", "O 1.82 -1.56 0.85", "O 2.27 1.46 -1.75", "O 2.27 -1.45 -1.74", "Al 0.51 -1.64 -2.51", "Al 0.50 1.65 -2.51", "O 0.74 0.01 -3.35", "O -2.70 -1.40 2.75", "O -2.70 1.41 2.76", "Al -3.75 0.00 2.64"], "next_state_found": {"method": "HSE06", "higher_by_eV": {"HSE06": 0.12}, "net_spin_μB": 0, "structure": "One Al lies between the sites, with 4 O at 1.72 to 1.93 Å. One Hf lies on a 6-fold site of Al, with 5 O at 1.91 to 2.09 Å. A 4-fold site of Al is empty, 1.07 Å from the Al and 3.59 Å from the Hf. A 4-fold site of O is empty, 2.85 Å from the Al and 2.27 Å from the Hf. The two empty sites are 1.80 Å apart. Those two atoms are 4.47 Å apart."}}, {"method": "HSE06", "charge": 2, "stable_for_fermi_levels_eV": null, "net_spin_μB": 1, "structure": "One Hf lies on a 6-fold site of Al, with 5 O at 1.99 to 2.15 Å. A 4-fold site of O is empty, 1.92 Å from the Hf. Of the host's other atoms, these have drawn together: Al–Al from 3.49 to 2.67 Å and O–Al from 3.14 to 1.96 Å. Its largest moments, in μB, are 0.32 on Hf, 0.16 on Al and 0.16 on Al.", "energy_eV": {"HSE06": -14618.585}, "of_which_Kumagai_Oba_correction_eV": 1.03}, {"method": "HSE06", "charge": 1, "stable_for_fermi_levels_eV": [2.67, 4.51], "net_spin_μB": 0, "structure": "One Hf lies on a 6-fold site of Al, with 5 O at 1.99 to 2.13 Å. A 3-fold site of O is empty, 1.77 Å from the Hf.", "energy_eV": {"HSE06": -14616.177}, "of_which_Kumagai_Oba_correction_eV": 0.359, "nearest_atoms": ["Hf -0.88 0.00 -0.12", "Al 1.84 1.37 0.42", "Al 1.84 -1.37 0.42", "O -1.27 -1.58 1.01", "O -1.27 1.58 1.01", "O -2.86 0.00 -0.83", "O -0.81 1.52 -1.60", "O -0.81 -1.53 -1.60", "O 1.37 0.00 -2.43"], "next_state_found": {"method": "HSE06", "higher_by_eV": {"HSE06": 0.23}, "net_spin_μB": 0, "structure": "One Hf lies on a 6-fold site of Al, with 5 O at 1.99 to 2.18 Å. A 3-fold site of O is empty, 1.76 Å from the Hf."}}, {"method": "HSE06", "charge": 0, "stable_for_fermi_levels_eV": [4.51, 5.66], "net_spin_μB": 1, "structure": "One Hf lies 0.31 Å from a 6-fold site of Al, with 5 O at 2.07 to 2.27 Å. A 3-fold site of O is empty, 1.56 Å from the Hf. Its largest moments, in μB, are 0.47 on Hf, 0.13 on Al and 0.13 on Al.", "energy_eV": {"HSE06": -14611.666}, "of_which_Kumagai_Oba_correction_eV": 0, "nearest_atoms": ["Hf -0.77 0.00 -0.14", "Al 1.65 -1.39 0.42", "Al 1.65 1.39 0.42", "O -1.43 -1.59 1.02", "O -1.43 1.59 1.02", "O -0.93 1.56 -1.62", "O -0.93 -1.56 -1.61", "O -2.93 0.00 -0.85", "O 1.24 0.00 -2.40"]}, {"method": "HSE06", "charge": -1, "stable_for_fermi_levels_eV": [5.66, 6.58], "net_spin_μB": 0, "structure": "One Hf lies 0.38 Å from a 6-fold site of Al, with 5 O at 2.14 to 2.36 Å and 2 Al at 2.72 Å. A 3-fold site of O is empty, 1.49 Å from the Hf.", "energy_eV": {"HSE06": -14606.009}, "of_which_Kumagai_Oba_correction_eV": 0.036, "nearest_atoms": ["Hf 0.73 0.00 0.14", "Al -1.52 -1.42 -0.39", "Al -1.52 1.43 -0.39", "O 1.53 -1.61 -1.02", "O 1.53 1.61 -1.02", "O 0.98 -1.58 1.63", "O 0.98 1.58 1.63", "O 2.98 0.00 0.87", "O -1.20 0.00 2.42"], "next_state_found": {"method": "HSE06", "higher_by_eV": {"HSE06": 0.38}, "net_spin_μB": 2, "structure": "One Hf lies 0.32 Å from a 6-fold site of Al, with 5 O at 2.13 to 2.31 Å. A 3-fold site of O is empty, 1.55 Å from the Hf. Its largest moments, in μB, are 0.96 on Hf, 0.22 on Al and 0.22 on Al."}}, {"method": "HSE06", "charge": -2, "stable_for_fermi_levels_eV": null, "net_spin_μB": 1, "structure": "One Hf lies 0.36 Å from a 6-fold site of Al, with 5 O at 2.11 to 2.43 Å and 1 Al at 2.66 Å. A 3-fold site of O is empty, 1.56 Å from the Hf. Its largest moments, in μB, are 0.39 on Hf.", "energy_eV": {"HSE06": -14599.245}, "of_which_Kumagai_Oba_correction_eV": 0.454}, {"method": "HSE06", "charge": -3, "stable_for_fermi_levels_eV": null, "net_spin_μB": 0, "structure": "One Hf lies on a 6-fold site of Al, with 5 O at 2.20 to 2.30 Å and 4 Al at 2.76 to 2.79 Å. A 3-fold site of O is empty, 1.68 Å from the Hf.", "energy_eV": {"HSE06": -14592.562}, "of_which_Kumagai_Oba_correction_eV": 1.202}, {"method": "HSE06", "charge": -4, "stable_for_fermi_levels_eV": null, "net_spin_μB": 1, "structure": "One Hf lies on a 6-fold site of Al, with 5 O at 2.26 to 2.33 Å and 4 Al at 2.69 to 2.75 Å. A 3-fold site of O is empty, 1.71 Å from the Hf. Its largest moments, in μB, are 0.40 on Hf.", "energy_eV": {"HSE06": -14585.137}, "of_which_Kumagai_Oba_correction_eV": 2.321}], "search": {"charges_tried": [-5, -4, -3, -2, -1, 0, 1, 2, 3], "r2SCAN_relaxations_in_the_small_cell": 577, "r2SCAN_relaxations_in_the_main_cell": 69, "HSE06_relaxations": 30}, "host_crystal": {"lattice": "relaxed in r²SCAN", "primitive_cell_Å": ["0.0000 2.9092 0.0000", "-1.3529 0.0000 5.4543", "5.9033 -1.4546 -0.0127"], "atoms_Å": ["Al 0.6674 0.0000 1.6106", "Al 3.8830 1.4546 3.8310", "Al 3.7904 0.0000 0.9883", "Al 0.7599 1.4546 4.4533", "O 1.0732 0.0000 3.3170", "O 3.4771 1.4546 2.1246", "O 1.9574 0.0000 0.3608", "O 2.5929 1.4546 5.0808", "O 4.8216 0.0000 4.1177", "O -0.2713 1.4546 1.3239"], "static_permittivity_in_r2SCAN_xx_yy_zz": [8.1, 8.5, 8.4], "supercells": {"small": {"atoms": 100, "nearest_image_Å": 10.2}, "main": {"atoms": 190, "nearest_image_Å": 12.9, "matrix": [[4, -1, 0], [1, -1, -2], [3, 2, 1]], "k_point": [0.188, 0.353, 0.25]}, "large": {"atoms": 380, "nearest_image_Å": 16.2}}}, "notes_on_the_results": {"notes_with_values_in_HSE06_unless_they_name_another_method": ["Hf_Al–v_O(+3) was, in r²SCAN, 0.36 eV lower with its parts further apart, which isn't counted.", "Hf_Al–v_O(+3) was, in HSE06, 0.36 eV lower with its parts further apart, which isn't counted.", "Hf_Al–v_O(+2) was, in r²SCAN, 0.34 eV lower with its parts further apart, which isn't counted.", "Hf_Al–v_O(+2) was, in HSE06, 0.26 eV lower with its parts further apart, which isn't counted."]}, "run_times": ["search of many r²SCAN relaxations, four at a time, in the small cell, 15 runs (99 to 100 atoms): 676 to 2,132 s each on 16 vCPUs (AMD EPYC, Intel Xeon).", "r²SCAN relaxation, in the main cell, 70 runs: 33 to 263 s each on 8 vCPUs (AMD EPYC, Intel Xeon).", "HSE06 band edges, in the primitive cell (10 atoms): 11 s on 32 vCPUs (AMD EPYC).", "r²SCAN band edges, in the primitive cell, 2 runs (10 atoms): 6 to 38 s each on 32 vCPUs (AMD EPYC).", "HSE06 relaxation, in the main cell, 25 runs: 5 to 15 s each on one H100.", "r²SCAN relaxation, in the large cell, 7 runs: 4 to 9 s each on one H100.", "PBE0 relaxation, in the main cell, 7 runs: 5 to 8 s each on one H100.", "PBE0 band edges, in the primitive cell (10 atoms): 12 s on 32 vCPUs (AMD EPYC).", "HSE06 relaxation, in the main cell, 6 runs: 109 to 335 s each on 16 vCPUs (Intel Xeon).", "HSE06 band edges, in the primitive cell (10 atoms): 20 s on 16 vCPUs (Intel Xeon).", "PBE0 band edges, in the primitive cell (10 atoms): 42 s on 16 vCPUs (Intel Xeon)."]}